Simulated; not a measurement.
{"what": "Decomposition of CH3CH(CH3)NCCHNC(CH3)CH3 in the gas", "formula": "C8H14N2", "about": "The first step by which one uncharged molecule falls into two, in the gas, which competes with atomic layer deposition. Routes of several steps, chains of radicals, reactions between molecules and those on surfaces weren't searched, and any of them can be far faster. The molecule is a precursor, a co-reactant or a possible by-product of a cycle that deposits a conductor, and may never have been made. Formulas show which atoms are joined, and no multiple bonds.", "method": {"program": "The DFT code, in Gaussian basis sets, with all electrons and scalar relativity (X2C), but for the values that are marked as in plane waves.", "search": "The learned potential OrbMol-v2 searched each species' shapes, conformers and spins. It also ranked the breaking of every bond outside a ring, and the usual eliminations, in which an atom or group moves through a ring of up to six to another that then leaves. It sought the saddles of up to six with low products. DFT followed the loss of each ligand from a metal, and what the potential found likeliest of the rest. Retro-ene steps, those that break two bonds of a ring, and most within one alkyl group weren't searched.", "structures": "The lowest few forms of each low spin, and the saddles, were relaxed in PBE0-D3(BJ), which also gave the harmonic vibrations. That used x2c-TZVPPall on C and H, and the energies' basis on other atoms.", "energies": "Single points on those structures, each with a search for lower electronic states, in x2c-TZVPPall (quadruple zeta from K on) with added diffuse functions, and with no counterpoise correction. Open shells are unrestricted, and so is a singlet where that lowers it. Each species has the spin that is lowest in ωB97M-V, which is the main method, and a saddle has the molecule's. ωB97M(2) is a double hybrid, which can fail badly for a partly filled d shell.", "CCSD(T)": "On restricted Hartree–Fock orbitals, in x2c-TZVPPall, plus MP2's change on going to x2c-QZVPPall with added diffuse functions. Hf to Hg instead have cc-pwCVTZ-PP and cc-pwCVQZ-PP, with core potentials. The valence is correlated, with any shells just under it. It isn't extrapolated to a complete basis.", "plane_waves": "Four functionals that are used on metals' surfaces are shown for comparison, and enter no rate. They are PAW single points on the same structures and spins, with 10 Å or more between periodic images, and cutoffs centred on 510 or 570 eV. RPBE has no dispersion, and optB88-vdW is close kin to rev-vdW-DF2, so their agreement shows little.", "thermal_terms": "An ideal gas of rigid rotors with unscaled harmonic vibrations, in one conformer. The entropy of modes under about 100 cm⁻¹ is damped by Grimme's formula. All the methods share these terms, and the spin–orbit shift.", "charges_and_bond_orders": "Intrinsic charges come from the DFT code's own form of intrinsic atomic orbitals, and bond orders are Wiberg–Mayer indices in similar orbitals.", "rates": "A channel with a saddle has transition-state theory's rate, with no tunnelling. One without is a rough ceiling, as no path was calculated: the equilibrium constant, times the rate at which its products would rejoin at every collision of hard spheres 5 Å across. That ceiling and kT/h cap every channel. A barrier to rejoining, a change of spin or the need to line up can make the real rate lower by powers of ten. Each is then slowed to 100 Pa of N2 by Lindemann and Hinshelwood's formula, with strong collisions and harmonic states. They're forward rates alone, and an error of 10 kJ/mol changes one 8-fold at 300 °C. The shared entropies' error can be tenfold too, and isn't in the spread."}, "check_against_measurements": "On 36 measured main-group bond enthalpies (nearly all to H, halogens or alkyls, and none of them to Ga or In), ωB97M-V is off by a mean of 10 kJ/mol (3.1%), and passes the marks that were set beforehand. Those had too few cases like this molecule's fastest channel to check it. Against 5 measured rates of silanes' and aluminium alkyls' eliminations at high pressure, the rates were off by a mean factor of 18.1 in ωB97M-V, 19.8 in PBE0-D3(BJ) and 86.0 in r²SCAN-D4. As free-energy barriers, in ωB97M-V, 8 differences between them of over 0.2 eV (0.68 on average) were 29% off, and 100% had the right sign. So ωB97M-V missed our pass mark (tenfold, with differences under 50% off and 85% right in sign). No transition metal's rate was checked, nor the slowing at low pressure.", "searched": {"starts_of_the_molecule": 52, "channels_ranked_by_the_learned_potential": 13, "saddles_sought": 2, "saddles_that_it_found": 0}, "doubts": ["A molecule with a ring or a multiple bond often falls apart fastest by a shift of hydrogen, a retro-ene step or its ring's opening, which the total lacks.", "Some of these results are doubtful; see the notes after them."], "channels": [{"reaction": "CH3CH(CH3)NCCHNC(CH3)CH3 → CH3C(CH3)NCHCN + CH3CHCH3", "how": "a covalent bond breaks", "products_less_the_molecule": {"enthalpy_at_298_K_kJ_per_mol": {"ωB97M-V": 185.4, "PBE0-D3(BJ)": 182.4, "r²SCAN-D4": 160.8, "ωB97M(2)": 190.0, "CCSD(T)": 186.1}, "agreement": "They agree on its sign, and span 29 kJ/mol, or 16% of ωB97M-V's.", "the_same_in_plane_waves": {"rev-vdW-DF2": 190.4, "r²SCAN+rVV10": 162.3, "optB88-vdW": 182.3, "RPBE": 146.8}, "PBE0-D3(BJ)_entropy_at_298_K_and_1_bar_J_per_mol_K": 203}, "ceiling_on_the_forward_rate_at_300_°C": {"log10_per_s_in_100_Pa_of_N2": {"ωB97M-V": 3.6, "PBE0-D3(BJ)": 3.8, "r²SCAN-D4": 4.9, "ωB97M(2)": 3.2, "CCSD(T)": 3.5}, "in_ωB97M-V": {"at_high_pressure": {"log10_per_s": 3.7, "Arrhenius_energy_kJ_per_mol": 186, "log10_of_the_prefactor_per_s": 20.7}, "log10_of_the_share_of_10_Pa_of_this_reactant_that_this_step_alone_would_split_at_equilibrium": -1.1}}}, {"reaction": "CH3CH(CH3)NCCHNC(CH3)CH3 → CH3C(CH3)NCH + CH3CH(CH3)NC", "how": "a covalent bond breaks", "products_less_the_molecule": {"enthalpy_at_298_K_kJ_per_mol": {"ωB97M-V": 177.9, "PBE0-D3(BJ)": 203.3, "r²SCAN-D4": 195.7, "ωB97M(2)": 181.5, "CCSD(T)": 176.1}, "agreement": "They agree on its sign, and span 27 kJ/mol, or 15% of ωB97M-V's.", "the_same_in_plane_waves": {"rev-vdW-DF2": 187.1, "r²SCAN+rVV10": 197.8, "optB88-vdW": 181.8, "RPBE": 160.2}, "PBE0-D3(BJ)_entropy_at_298_K_and_1_bar_J_per_mol_K": 182}, "ceiling_on_the_forward_rate_at_300_°C": {"log10_per_s_in_100_Pa_of_N2": {"ωB97M-V": 3.1, "PBE0-D3(BJ)": 0.8, "r²SCAN-D4": 1.5, "ωB97M(2)": 2.8, "CCSD(T)": 3.3}, "in_ωB97M-V": {"at_high_pressure": {"log10_per_s": 3.1, "Arrhenius_energy_kJ_per_mol": 181, "log10_of_the_prefactor_per_s": 19.6}, "log10_of_the_share_of_10_Pa_of_this_reactant_that_this_step_alone_would_split_at_equilibrium": -1.2}}}, {"reaction": "CH3CH(CH3)NCCHNC(CH3)CH3 → CH3C(CH3)NCHCNH + CH3CHCH2", "how": "an elimination", "products_less_the_molecule": {"enthalpy_at_298_K_kJ_per_mol": {"ωB97M-V": 85.1, "PBE0-D3(BJ)": 96.6, "r²SCAN-D4": 89.7, "ωB97M(2)": 91.3, "CCSD(T)": 86.6}, "agreement": "They agree on its sign, and span 11 kJ/mol, or 14% of ωB97M-V's.", "the_same_in_plane_waves": {"rev-vdW-DF2": 85.7, "r²SCAN+rVV10": 92.6, "optB88-vdW": 83.4, "RPBE": 56.6}, "PBE0-D3(BJ)_entropy_at_298_K_and_1_bar_J_per_mol_K": 179}, "saddle": "In 48 tries the learned potential found no saddle that joins these, which doesn't show that there is none. It has no rate."}], "these_channels_together": {"conditions": "10 Pa of the vapour in 100 Pa of N2. In ωB97M-V at 300 °C the fastest is CH3CH(CH3)NCCHNC(CH3)CH3 → CH3C(CH3)NCHCN + CH3CHCH3, which has only a ceiling. It's for single molecules, with no oligomer counted.", "fastest_of_them_at_300_°C": "the same in every method", "log10_of_the_ceiling_on_the_forward_rate_per_s": {"100 °C": {"ωB97M-V": -5.2, "PBE0-D3(BJ)": -5.0, "r²SCAN-D4": -1.9, "ωB97M(2)": -5.8, "CCSD(T)": -5.2}, "200 °C": {"ωB97M-V": 0.3, "PBE0-D3(BJ)": 0.5, "r²SCAN-D4": 2.7, "ωB97M(2)": -0.2, "CCSD(T)": 0.3}, "300 °C": {"ωB97M-V": 3.7, "PBE0-D3(BJ)": 3.8, "r²SCAN-D4": 4.9, "ωB97M(2)": 3.4, "CCSD(T)": 3.7}, "400 °C": {"ωB97M-V": 5.6, "PBE0-D3(BJ)": 5.5, "r²SCAN-D4": 5.9, "ωB97M(2)": 5.5, "CCSD(T)": 5.7}}, "spread_across_methods_in_powers_of_ten": {"100 °C": 3.9, "200 °C": 2.9, "300 °C": 1.6, "400 °C": 0.5}, "°C_at_which_the_ceiling_on_the_forward_rate_reaches_0.01_per_s": {"ωB97M-V": 155, "PBE0-D3(BJ)": 150, "r²SCAN-D4": 100, "ωB97M(2)": 165, "CCSD(T)": 150}, "°C_at_which_CH3CH(CH3)NCCHNC(CH3)CH3 → CH3C(CH3)NCHCN + CH3CHCH3_alone_would_split_1%_of_10_Pa_of_its_reactant_at_equilibrium": {"ωB97M-V": 240, "PBE0-D3(BJ)": 235, "r²SCAN-D4": 175, "ωB97M(2)": 255, "CCSD(T)": 245}}, "species": [{"species": "CH3CH(CH3)NCCHNC(CH3)CH3", "spin_in_ωB97M-V": "singlet", "in_PBE0-D3(BJ)": {"bond_lengths_Å": {"C–H": [1.09, 1.1], "C–C": [1.32, 1.49, 1.5, 1.52], "C–N": [1.21, 1.28, 1.39, 1.47]}, "dipole_moment_D": 1.89, "highest_filled_level_eV": -5.86, "orbital_gap_eV": 5.45, "zero_point_energy_kJ_per_mol": 543.9, "entropy_at_298_K_J_per_mol_K": 455, "atoms_Å": "C 0.000 0.000 0.000; H -0.828 -0.394 -0.598; H -0.095 1.091 -0.017; H 0.944 -0.286 -0.460; C -0.071 -0.513 1.400; C -1.320 -0.203 2.179; H -1.088 0.365 3.084; H -2.020 0.381 1.584; H -1.825 -1.121 2.493; N 0.919 -1.179 1.852; C 0.892 -1.677 3.145; H 0.052 -1.534 3.821; C 1.922 -2.363 3.614; N 2.811 -3.062 4.037; C 3.994 -2.560 4.742; H 3.908 -1.474 4.865; C 4.055 -3.220 6.106; H 3.169 -2.985 6.697; H 4.935 -2.873 6.650; H 4.118 -4.304 5.998; C 5.216 -2.875 3.900; H 5.153 -2.392 2.925; H 5.302 -3.952 3.746; H 6.117 -2.522 4.404"}}, {"species": "CH3C(CH3)NCH", "spin_in_ωB97M-V": "singlet", "in_PBE0-D3(BJ)": {"bond_lengths_Å": {"C–H": [1.09, 1.1], "C–N": [1.23, 1.27], "C–C": [1.49]}, "atoms_Å": "C 0.000 0.000 0.000; H -0.565 0.459 0.823; N 1.171 0.355 -0.077; C 2.392 0.610 -0.301; C 2.773 1.729 -1.214; H 1.892 2.210 -1.636; H 3.362 2.484 -0.685; H 3.394 1.358 -2.035; C 3.464 -0.210 0.340; H 3.039 -1.009 0.945; H 4.111 -0.655 -0.422; H 4.102 0.409 0.979"}}, {"species": "CH3CH(CH3)NC", "spin_in_ωB97M-V": "singlet", "in_PBE0-D3(BJ)": {"bond_lengths_Å": {"C–N": [1.17, 1.42], "C–H": [1.09], "C–C": [1.52]}, "atoms_Å": "C 0.000 0.000 0.000; N 1.042 -0.400 -0.333; C 2.315 -0.873 -0.762; H 2.635 -1.612 -0.023; C 2.183 -1.550 -2.117; H 1.461 -2.366 -2.077; H 1.852 -0.832 -2.869; H 3.149 -1.953 -2.422; C 3.311 0.276 -0.780; H 3.004 1.032 -1.504; H 4.296 -0.098 -1.064; H 3.384 0.745 0.200"}}, {"species": "CH3CHCH3", "spin_in_ωB97M-V": "doublet", "in_PBE0-D3(BJ)": {"bond_lengths_Å": {"C–H": [1.08, 1.09, 1.1], "C–C": [1.48]}, "atoms_Å": "C 0.000 0.000 0.000; H 0.983 -0.207 -0.439; H -0.276 -0.847 0.629; H 0.144 0.864 0.668; C -1.012 0.274 -1.046; H -2.031 -0.060 -0.892; C -0.725 1.225 -2.144; H -0.681 2.265 -1.784; H -1.482 1.189 -2.928; H 0.250 1.025 -2.601"}}, {"species": "CH3C(CH3)NCHCN", "spin_in_ωB97M-V": "doublet", "in_PBE0-D3(BJ)": {"bond_lengths_Å": {"C–H": [1.09], "C–C": [1.41, 1.49, 1.5], "C–N": [1.16, 1.31, 1.33]}, "atoms_Å": "C 0.000 0.000 0.000; H 0.804 -0.499 0.551; H -0.873 -0.006 0.661; H 0.288 1.027 -0.212; C -0.298 -0.731 -1.258; C -0.714 -2.165 -1.157; H -0.738 -2.493 -0.119; H -1.709 -2.317 -1.585; H -0.026 -2.815 -1.704; N -0.179 -0.078 -2.384; C -0.435 -0.683 -3.544; H -0.750 -1.721 -3.633; C -0.302 0.030 -4.747; N -0.208 0.572 -5.766"}}, {"species": "CH3CHCH2", "spin_in_ωB97M-V": "singlet", "in_PBE0-D3(BJ)": {"bond_lengths_Å": {"C–H": [1.08, 1.09], "C–C": [1.32, 1.49]}, "atoms_Å": "C 0.000 0.000 0.000; H 0.525 0.502 0.806; H -0.525 0.626 -0.711; C 0.003 -1.321 -0.107; H -0.538 -1.779 -0.932; C 0.697 -2.253 0.824; H 1.432 -2.864 0.292; H 1.212 -1.713 1.619; H -0.012 -2.948 1.284"}}, {"species": "CH3C(CH3)NCHCNH", "spin_in_ωB97M-V": "singlet", "in_PBE0-D3(BJ)": {"bond_lengths_Å": {"C–H": [1.09], "C–C": [1.32, 1.49, 1.5], "C–N": [1.21, 1.28, 1.39], "N–H": [1.02]}, "atoms_Å": "C 0.000 0.000 0.000; H 0.141 1.083 0.043; H 0.021 -0.288 -1.055; H 0.848 -0.471 0.495; C -1.297 -0.402 0.645; C -1.218 -1.346 1.799; H -0.732 -2.280 1.499; H -0.608 -0.921 2.602; H -2.214 -1.563 2.179; N -2.449 0.006 0.277; C -2.565 0.885 -0.789; H -1.715 1.246 -1.365; C -3.753 1.313 -1.172; N -4.815 1.823 -1.466; H -5.380 1.339 -2.161"}}], "relaxed_again_in_plane_waves": {"method": "From the same search, relaxed in rev-vdW-DF2 with the spin held, and with vibrations by finite differences. Its entropy is harmonic, at 1 bar, with softer modes raised to 50 cm⁻¹.", "species": [{"species": "CH3CH(CH3)NCCHNC(CH3)CH3", "in_rev-vdW-DF2": {"spin": "singlet", "entropy_at_298_K_J_per_mol_K": 467, "wavenumbers_cm⁻¹_(imaginary_as_negative)": "26 47 63 104 130 154 188 221 234 265 308 334 366 433 441 498 510 563 595 720 758 809 892 910 915 934 935 1006 1051 1091 1105 1110 1151 1175 1228 1305 1315 1343 1350 1350 1368 1393 1424 1427 1431 1435 1438 1443 1444 1460 1608 2058 2902 2921 2931 2948 2952 2962 2979 3001 3020 3024 3026 3028 3030 3048"}}]}, "notes_on_the_results": {"doubts": ["The total lacks CH3CH(CH3)NCCHNC(CH3)CH3 → CH3C(CH3)NCHCNH + CH3CHCH2, which has no rate but may be faster."]}, "run_times": ["search over shapes, conformers and spins, with the learned potential OrbMol-v2, 7 runs (9 to 24 atoms): 20 to 153 s each on 4 vCPUs (AMD EPYC, Intel Xeon).", "rev-vdW-DF2 relaxations and vibrations in plane waves, in the DFT code, in which at least one calculation stopped for want of memory (24 atoms): 606 s on 8 vCPUs (AMD EPYC).", "rev-vdW-DF2 relaxations and vibrations in plane waves, in the DFT code (24 atoms): 1,738 s on 16 vCPUs (AMD EPYC).", "single points in four functionals in plane waves, in the DFT code, in which at least one calculation stopped for want of memory, 3 runs (15 atoms): 29 to 95 s each on 8 vCPUs (AMD EPYC).", "single points in four functionals in plane waves, in the DFT code, 3 runs (15 to 24 atoms): 124 to 225 s each on 16 vCPUs (AMD EPYC).", "PBE0-D3(BJ) relaxations and vibrations, in the DFT code (24 atoms): 163 s on 8 vCPUs (AMD EPYC).", "single points in four functionals, with PBE0's charges and bond orders, in the DFT code (24 atoms): 94 s on 8 vCPUs (AMD EPYC).", "survey of the ways to fall apart, with the learned potential OrbMol-v2 (24 atoms): 115 s on 4 vCPUs (AMD EPYC).", "CCSD(T) in a triple-zeta basis, and MP2 in a quadruple-zeta one, in the DFT code (24 atoms): 328 s on 32 vCPUs (AMD EPYC).", "PBE0-D3(BJ) relaxations and vibrations, in the DFT code, 6 runs (9 to 15 atoms): 11 to 228 s each on 4 vCPUs (AMD EPYC).", "single points in four functionals, with PBE0's charges and bond orders, in the DFT code, 6 runs (9 to 15 atoms): 21 to 103 s each on 4 vCPUs (AMD EPYC).", "CCSD(T) in a triple-zeta basis, and MP2 in a quadruple-zeta one, in the DFT code, 4 runs (9 to 12 atoms): 7 to 48 s each on 8 vCPUs (AMD EPYC).", "single points in four functionals in plane waves, in the DFT code, 5 runs (9 to 14 atoms): 79 to 212 s each on 8 vCPUs (AMD EPYC).", "CCSD(T) in a triple-zeta basis, and MP2 in a quadruple-zeta one, in the DFT code, 2 runs (14 to 15 atoms): 89 to 380 s each on 16 vCPUs (AMD EPYC).", "search for a saddle point, with the learned potential OrbMol-v2, 2 runs (24 atoms): 1,005 to 1,236 s each on 4 vCPUs (AMD EPYC)."]}